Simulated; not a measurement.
{"formula": "SrPdSb", "space_group": "I4_1md", "property": "Bader charges", "method": {"name": "r²SCAN+rVV10, with Bader's analysis of the density", "program": "our DFT code", "known_error": "In our tests on over 100 crystals, our DFT code's and VASP's mean charges of an element differed by 0.01 e in the median, and by about 0.3 e at most, in perchlorates, where our DFT code's match a calculation with all the electrons."}, "notes": ["A Bader charge is not an oxidation state: in a salt it's usually smaller, and in an alloy it also counts how the atoms share the space.", "Our own script averages the atoms' charges, and gives any maximum of the density on a bond between two like atoms of a non-metal or metalloid to those atoms.", "Electrons between the atoms, as in an electride, count as an atom's unless the density has a maximum there.", "The values leave out spin–orbit coupling."], "values": {"mean_charges_e": {"Sr": 1.43, "Pd": -0.82, "Sb": -0.61}, "mean_basin_volumes_Å3": {"Sr": 19.7, "Pd": 27.4, "Sb": 33.0}}, "structure": {"cell": {"a": 4.499, "c": 15.838}, "sites": [["Sr", "4a", 0, 0, 0], ["Pd", "4a", 0, 0, 0.4178], ["Sb", "4a", 0, 0, 0.583]], "relaxed_in": "r²SCAN+rVV10", "starting_structure": "a calculated one from the Alexandria database"}, "ground_state": {"method": "r²SCAN+rVV10", "program": "our DFT code", "energy_above_hull_meV_per_atom": 0, "magnetic_order": "none"}, "run_times": {"this_property": ["Our DFT code, r²SCAN+rVV10 single point with Bader charges (6 atoms, 576 k-points): 40 s on 4 vCPUs (Intel Xeon)."]}}